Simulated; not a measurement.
{"formula": "Ca2Cu3AuAs4", "space_group": "P-4m2", "property": "orbital make-up of the electronic states", "method": {"name": "r²SCAN, with Löwdin's projections of the states", "program": "our DFT code", "known_error": "In our tests on 61 crystals, our DFT code and VASP agreed within 0.05 eV on a centre and 1 point on a share nine times in ten, but another choice of orbitals often changes a share by 10 to 60% of itself, and typically moves a centre by 0.1 eV, or by 0.3 for an early metal's d and 0.7 for a metal's p."}, "notes": ["Our DFT code projects the states on free atoms' orbitals, made orthogonal by Löwdin's method, and our own script averages over energy, so counts and shares are approximate.", "A shell's centre is the mean energy of the middle 80% of its filled states, over all its element's atoms, and its marks are the means around their 10% and 90% points. Its count includes its share of the bonds, so a formally empty shell has one too.", "Energies are from the Fermi level, and states are counted down to −12 eV, or −17 for As 4s and As 4p. A shell may have gaps between its marks, so its centre is a mean and needn't be a level. Weight in a distant band can pull a mark far out, and the centre too.", "Densities of states are of both spins, and are converged to about 5%, except beside narrow peaks and in dips. Those at the Fermi level are averaged over about 0.1 eV, so beside a steep edge they take in its tail.", "The rest of the states lies in shells that aren't named, such as most elements' outer s, or in no orbital, as between the atoms. Most metals' empty p shells aren't projected on, so their neighbours' counts and shares take in part of that weight.", "The empty d shell of Ca is projected on for the shares, and not for the counts.", "The d shell of Ca is wide enough to take in part of the neighbours' states, so its weight at the Fermi level can be too high.", "These states are calculated without spin–orbit coupling, which would split Au 5d."], "structure": {"cell": {"a": 4.223, "c": 10.336}, "sites": [["Ca", "2g", 0, 0.5, 0.2468], ["Cu", "1a", 0, 0, 0], ["Cu", "2g", 0, 0.5, 0.6257], ["Au", "1b", 0.5, 0.5, 0], ["As", "1c", 0.5, 0.5, 0.5], ["As", "1d", 0, 0, 0.5], ["As", "2g", 0, 0.5, 0.8531]], "relaxed_in": "r²SCAN", "starting_structure": "a calculated one from the Alexandria database"}, "values": {"filled_shells": {"Cu 3d": {"electrons_per_atom": 9.7, "centre_eV": -3.29, "lower_mark_eV": -4.6, "upper_mark_eV": -1.9}, "Au 5d": {"electrons_per_atom": 9.7, "centre_eV": -5.04, "lower_mark_eV": -6.2, "upper_mark_eV": -2.6}, "As 4s": {"electrons_per_atom": 1.8, "centre_eV": -11.34, "lower_mark_eV": -13.0, "upper_mark_eV": -4.7}, "As 4p": {"electrons_per_atom": 4.2, "centre_eV": -3.69, "lower_mark_eV": -6.4, "upper_mark_eV": -0.8}}, "states_at_the_fermi_level_per_eV_per_atom": 0.32, "mean_states_per_eV_per_atom_in_ranges_from_the_fermi_level": {"−1.5 to 0 eV": 0.43, "−0.3 to 0 eV": 0.31, "0 to 0.3 eV": 0.26, "0 to 1.5 eV": 0.15}, "shares_at_the_fermi_level_percent": {"As 4p": 58, "Cu 3d": 17, "Ca 3d": 10, "Au 5d": 6, "As 4s": 3, "the rest": 5}, "states_at_the_fermi_level_per_eV_per_atom_of_its_element": {"Ca 3d": 0.16, "Cu 3d": 0.18, "Au 5d": 0.18, "As 4s": 0.028, "As 4p": 0.46}}, "ground_state": {"method": "r²SCAN", "program": "our DFT code", "energy_above_hull_meV_per_atom": 55, "magnetic_order": "none"}, "notes_on_the_results": {"notes": ["Within 1.5 eV of the Fermi level the density of states, per eV and atom and averaged over about 0.1 eV, is highest (0.67) at the lower end of that range. Within 1.5 eV of the Fermi level it is lowest (0.093) at +0.85 eV."]}, "run_times": {"this_property": ["Our DFT code, r²SCAN single point with density of states, 2 runs (10 atoms, 324 k-points, 1,792-point k-mesh for the density of states): 30 to 35 s each on 16 vCPUs (AMD EPYC).", "Of these, the runs added for the analysis of the shells (methods run: r²SCAN) used 8.0 vCPU-minutes.", "Of these, the runs added for the analysis of the Fermi level (methods run: r²SCAN) used 9.3 vCPU-minutes.", "A calculation may also rest on runs that weren't added for it."]}}